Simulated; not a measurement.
{"formula": "TiSi2O6", "space_group": "Pbca", "property": "effective masses", "method": {"name": "r²SCAN without spin–orbit coupling or phonons, as the bare bands' conductivity masses, averaged over each edge's carriers at 300 K", "program": "The DFT code and BoltzTraP2 26.3.1"}, "notes": ["A carrier's mass is the harmonic mean over directions.", "The distance to the next band is the least at one k-point, among the states within 0.1 eV of the edge.", "Values are capped at 50 mₑ. A heavier mass is only rough, and the interpolation's noise can make it far too light.", "Coordinates of k are in the reciprocal axes of the conventional cell.", "The remaining notes are on the crystal's structure and ground state.", "In a wide-gap oxide of Ti, V, Nb, Ta, Mo or W, the gap in r²SCAN is typically 0 to 15% below the measured edge of absorption, by our tests."], "caution": "Some of these results are doubtful; see the notes after them.", "values": {"electron_mass_mₑ": 13, "electron_masses_by_direction_mₑ": {"along c": 7.6, "along a": 11, "along b": "over 50"}, "electron_density_of_states_mass_mₑ": 13, "effective_density_of_conduction_states_at_300_K_per_cm3": 1.2e+21, "conduction_bottom_at": "zone-boundary point k = (0, 0, 0.5)", "distance_to_the_next_conduction_band_eV": 0.0, "hole_mass_mₑ": 3.3, "hole_masses_by_direction_mₑ": {"along c": 2.0, "along a": 2.7, "along b": 37}, "hole_density_of_states_mass_mₑ": 5.2, "effective_density_of_valence_states_at_300_K_per_cm3": 3e+20, "valence_top_at": "Γ", "distance_to_the_next_valence_band_eV": 0.0}, "structure": {"cell": {"a": 5.283, "b": 18.02, "c": 8.744}, "sites": [["Ti", "8c", 0.1063, 0.126, 0.1407], ["Si", "8c", 0.0595, 0.7251, 0.6655], ["Si", "8c", 0.2096, 0.0239, 0.8336], ["O", "8c", 0.0218, 0.6944, 0.4927], ["O", "8c", 0.0763, 0.6837, 0.1779], ["O", "8c", 0.0437, 0.5544, 0.747], ["O", "8c", 0.177, 0.1955, 0.7351], ["O", "8c", 0.2045, 0.5671, 0.3184], ["O", "8c", 0.2167, 0.0552, 0.0075]], "relaxed_in": "r²SCAN", "starting_structure": "a calculated one from the Materials Project"}, "ground_state": {"method": "r²SCAN", "program": "dft", "energy_above_hull_meV_per_atom": 28, "magnetic_order": "none"}, "notes_on_the_results": {"notes": ["Electrons, whose edge lies at the zone-boundary point k = (0, 0, 0.5): 7.63 mₑ along c, 10.6 along a and 95 along b, with a harmonic mean of 12.7. Their density-of-states mass, with all bands and valleys, is 13.3 mₑ. Two bands meet at the edge, to within 5 meV.", "Two bands meet at the valence top, to within 5 meV."], "on_the_method": {"known_error": "We have no test on bands as narrow as its electrons' and holes', whose masses depend strongly on the functional, and whose real carriers often hop as small polarons."}}, "run_times": {"this_property": ["r²SCAN single point with band energies, 6 runs (72 atoms, 12 k-points): from 10 s (bands at 2 k-points) to 2.6 min (bands at 320 k-points) on 16 vCPUs (AMD EPYC), summing to 7.9 min.", "BoltzTraP2, band interpolation and Boltzmann transport (72 atoms, 40 bands, 164 irreducible k-points): 6 s on 4 vCPUs (AMD EPYC).", "Together these used 2.1 vCPU-hours."]}}